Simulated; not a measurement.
{"formula": "Sc3SbTe2", "space_group": "C2/c", "property": "orbital make-up of the electronic states", "method": {"name": "r²SCAN+rVV10, with Löwdin's projections of the states", "program": "our DFT code", "known_error": "In our tests on 61 crystals, our DFT code and VASP agreed within 0.05 eV on a centre and 1 point on a share nine times in ten, but another choice of orbitals often changes a share by 10 to 60% of itself, and typically moves a centre by 0.1 eV, or by 0.3 for an early metal's d and 0.7 for a metal's p."}, "notes": ["Our DFT code projects the states on free atoms' orbitals, made orthogonal by Löwdin's method, and our own script averages over energy, so counts and shares are approximate.", "A shell's centre is the mean energy of the middle 80% of its filled states, over all its element's atoms, and its marks are the means around their 10% and 90% points. Its count includes its share of the bonds, so a formally empty shell has one too.", "Energies are from the Fermi level, and states are counted down to −17 eV. A shell may have gaps between its marks, so its centre is a mean and needn't be a level. Weight in a distant band can pull a mark far out, and the centre too.", "Densities of states are of both spins, and are converged to about 5%, except beside narrow peaks and in dips. Those at the Fermi level are averaged over about 0.1 eV, so beside a steep edge they take in its tail.", "The rest of the states lies in shells that aren't named, such as most elements' outer s, or in no orbital, as between the atoms. Most metals' empty p shells aren't projected on, so their neighbours' counts and shares take in part of that weight.", "The d shell of Sc is wide enough to take in part of the neighbours' states, so its weight in the filled states and at the Fermi level can be too high.", "These states are calculated without spin–orbit coupling, which would split Sb 5p and Te 5p."], "values": {"filled_shells": {"Sc 3d": {"electrons_per_atom": 1.9, "centre_eV": -2.83, "lower_mark_eV": -7.2, "upper_mark_eV": -0.2}, "Sb 5s": {"electrons_per_atom": 1.6, "centre_eV": -10.24, "lower_mark_eV": -10.5, "upper_mark_eV": -9.0}, "Sb 5p": {"electrons_per_atom": 4.1, "centre_eV": -3.26, "lower_mark_eV": -5.3, "upper_mark_eV": -2.3}, "Te 5s": {"electrons_per_atom": 1.7, "centre_eV": -12.81, "lower_mark_eV": -13.3, "upper_mark_eV": -12.0}, "Te 5p": {"electrons_per_atom": 4.7, "centre_eV": -4.48, "lower_mark_eV": -5.8, "upper_mark_eV": -3.0}}, "states_at_the_fermi_level_per_eV_per_atom": 0.56, "mean_states_per_eV_per_atom_in_ranges_from_the_fermi_level": {"−1.5 to 0 eV": 0.23, "−0.3 to 0 eV": 0.5, "0 to 0.3 eV": 0.67, "0 to 1.5 eV": 1.71}, "shares_at_the_fermi_level_percent": {"Sc 3d": 87, "Te 5p": 4, "Sb 5p": 2, "the rest": 7}, "states_at_the_fermi_level_per_eV_per_atom_of_its_element": {"Sc 3d": 0.98, "Sb 5s": 0.004, "Sb 5p": 0.063, "Te 5s": 0.005, "Te 5p": 0.061}}, "structure": {"cell": {"a": 7.183, "b": 12.443, "c": 7.178, "beta": 109.53}, "sites": [["Sc", "4c", 0.25, 0.25, 0], ["Sc", "8f", 0.2347, 0.0791, 0.4975], ["Sb", "4e", 0, 0.9131, 0.25], ["Te", "4e", 0, 0.2538, 0.25], ["Te", "4e", 0, 0.5823, 0.25]], "relaxed_in": "r²SCAN+rVV10", "starting_structure": "a calculated one from the Alexandria database"}, "ground_state": {"method": "r²SCAN+rVV10", "program": "our DFT code", "energy_above_hull_meV_per_atom": 41, "magnetic_order": "none"}, "notes_on_the_results": {"notes": ["Within 1.5 eV of the Fermi level the density of states, per eV and atom and averaged over about 0.1 eV, is highest (3.07) at +1.35 eV. Within 1.5 eV of the Fermi level it is lowest (0.034) at −1.40 eV."]}, "run_times": {"this_property": ["Our DFT code, r²SCAN+rVV10 single point with density of states (12 atoms, 6×6×6 k-mesh, 1,210-point k-mesh for the density of states): 66 s on 16 vCPUs (AMD EPYC)."]}}